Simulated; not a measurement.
{"formula": "Rb2ZnF6", "space_group": "Fm-3m", "property": "magnetic ground state among collinear orders", "method": {"name": "r²SCAN", "program": "dft", "known_error": "On insulators without a U in our tests, it told rightly whether a magnet has a net moment or is an antiferromagnet in 124 of 135, missed measured ordered moments by 0.4 μB on average, and gave an order to 9 of 22 that really have none. Its competing phases and elements may have used any of our builds. Put on one zero, their energies agreed within 0.13 meV per atom in nine of ten, but about one magnetic run in fifty ended in another state."}, "notes": ["The moments are spins alone, and a site's is that within a sphere whose radius is about 0.4 of its atom's shortest bond."], "caution": "Some of these results are doubtful; see the notes after them.", "structure": {"cell": {"a": 8.472}, "sites": [["Rb", "8c", 0.25, 0.25, 0.25], ["Zn", "4a", 0, 0, 0], ["F", "24e", 0.221, 0, 0]], "relaxed_in": "r²SCAN", "starting_structure": "a calculated one from the Alexandria database"}, "values": {"magnetic_order": "antiferromagnetic", "kind_of_order_is_decided_in_this_method": true, "net_moment_μB_per_formula_unit": 0.0, "site_moments_μB": {"Zn": [0.44, -0.44], "F": [0.25, -0.25]}, "list_of_orders": [{"order": "the ground state's order (spins opposed in 2/3 of the Zn–Zn pairs at 5.99 Å)", "energy_meV_per_magnetic_atom": -2.6}, {"order": "spins opposed in half of the Zn–Zn pairs at 5.99 Å", "energy_meV_per_magnetic_atom": -2.0}, {"order": "parallel spins", "energy_meV_per_magnetic_atom": 0}, {"order": "no moments", "energy_meV_per_magnetic_atom": 612}]}, "ground_state": {"method": "r²SCAN", "program": "dft", "energy_above_hull_meV_per_atom": 10}, "notes_on_the_results": {"notes": ["By their coarse meshes of k-points, the list's energies can be several meV off.", "Spins are opposed in 2/3 of the Zn–Zn pairs at 5.99 Å and in none at 8.47 Å. The spins form alternating (100) layers, 4.2 Å apart.", "This is the lowest state found from four collinear starts. The list's distances and energies, per Zn, are from rougher runs with fewer k-points, on the structure relaxed from parallel spins. With the full k-points, and relaxed only where that promised a gain, this state lies 2.6 meV per Zn below parallel spins. Relaxing this order promised next to no gain, so its structure is the one to which the parallel start relaxed. In the list, the state at +612 is a metal.", "At its size, the gap in r²SCAN is typically 20 to 40% too narrow, by our tests, and can be under half the real one."]}}